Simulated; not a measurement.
{"formula": "Cs4Mg3CdF12", "space_group": "R-3m", "property": "refractive index and optical absorption", "method": {"name": "r²SCAN by independent particles, moved to HSE06's gap, without excitons, local fields, phonons or spin–orbit coupling", "program": "dft", "known_error": "In our tests on 54 crystals with direct gaps over 1.2 eV, it missed the refractive index measured below the gap by 3% on average, while Abbe numbers were about a quarter too high, and absorption near the edge was often only half the measured."}, "notes": ["The onsets rest on HSE06's gap, which is too narrow in such halides, and leave out excitons, which lower a real edge and so take back part of that error. In our tests on five, that gap lay from 1.5 eV under the measured edge of absorption to 0.3 above it.", "The remaining notes are on the crystal's structure and ground state.", "The gap of a halide in r²SCAN is typically 25 to 35% too narrow, by our tests."], "structure": {"cell": {"a": 6.219, "c": 29.794}, "sites": [["Cs", "6c", 0, 0, 0.2158], ["Cs", "6c", 0, 0, 0.3695], ["Mg", "3a", 0, 0, 0], ["Mg", "6c", 0, 0, 0.091], ["Cd", "3b", 0, 0, 0.5], ["F", "18h", 0.1384, 0.8616, 0.9563], ["F", "18h", 0.158, 0.842, 0.125]], "relaxed_in": "r²SCAN", "starting_structure": "a guess, made by putting other elements into another crystal's structure, and relaxing or resizing it with learned potentials"}, "values": {"refractive_index_at_long_wavelengths": 1.5, "electronic_permittivity": 2.25, "refractive_index_at_589_nm": 1.51, "refractive_index_at_589_nm_by_polarisation": {"across c": 1.51, "along c": 1.5}, "birefringence_at_long_wavelengths": 0.003, "birefringence_at_589_nm": 0.003, "abbe_number": 93, "onset_of_direct_absorption_at_1_per_μm_eV": 7.92, "onset_above_band_gap_eV": 0.16, "onset_of_direct_absorption_at_10_per_μm_eV": 8.4, "direct_absorption_at_589_nm_per_μm": 0, "efficiency_of_an_ideal_solar_cell_0.5_μm_thick_by_direct_absorption_percent": 0.0}, "ground_state": {"method": "r²SCAN", "program": "dft", "energy_above_hull_meV_per_atom": 0, "magnetic_order": "none"}, "notes_on_the_results": {"notes": ["Every transition is moved up by 1.42 eV, which makes the least direct gap 7.82 eV, as in HSE06. The band gap in HSE06 is 7.75 eV, and without phonons nothing is absorbed between the two.", "The transition across r²SCAN's least direct gap, at Γ, is forbidden or nearly so: its Kane energy 2|p|²/m is under 0.01 eV. The first transition at that point whose mean Kane energy is 1 eV or more lies 0.07 eV higher.", "Some polarisation reaches 1 per μm at 7.89 eV, and at 8.10 eV all of them do, a spread of 0.21 eV. By axis, it is first reached at 7.89 eV across c and 8.10 eV along c.", "Up to 15 eV, the mean ε₂, smoothed by 0.1 eV, has peaks of 0.46 at 9.1 eV and 2.2 at 12.2 eV."]}, "run_times": {"this_property": ["HSE06 single point with band energies (20 atoms, 25 k-points, bands at 4 k-points): 32 s on 16 vCPUs (Intel Xeon).", "r²SCAN single point with independent-particle optics (20 atoms, 49 k-points, 158 bands, k·p interpolation between the k-points): 67 s on 4 vCPUs (Intel Xeon).", "r²SCAN single point with independent-particle optics (20 atoms, 49 k-points, 1 k-point for the optics, 46 empty bands): 22 s on 4 vCPUs (Intel Xeon).", "Together these used 14 vCPU-minutes."]}}